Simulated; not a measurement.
{"formula": "AuAl2", "space_group": "Fm-3m", "property": "core-level shift in X-ray photoemission", "of": {"line": "Al 2p", "reference": "aluminium, in space group 225"}, "method": {"name": "r²SCAN without spin–orbit coupling, with a core electron lifted to the Fermi level on one atom in a supercell of 24 atoms, and the valence electrons relaxed (ΔSCF). Our own script subtracts the reference crystal's result", "program": "VASP 6.6.1", "known_error": "In our tests on 43 lines of metals it missed the measured shifts by 0.3 eV on average, and Pd's and Pt's in intermetallics were about 0.6 too high."}, "notes": ["A positive shift is a higher binding energy than the reference's. The initial-state part is from the level's depth in the ground state, and the screening part is positive where the hole is screened less well than in the reference. Satellites, vibrations and surfaces are left out.", "The level's depth is from the crystal's own cell, and the screening part from two runs of the supercell with the same settings, with the hole and without. There the hole's atom is a species of its own, and the others may have softer PAW files.", "The reference was calculated at its measured structure."], "structure": {"cell": {"a": 6.01}, "sites": [["Au", "4a", 0, 0, 0], ["Al", "8c", 0.25, 0.25, 0.25]], "relaxed_in": "r²SCAN", "starting_structure": "a measured one from the Crystallography Open Database"}, "values": {"binding_energy_from_the_fermi_level_eV": 72.93, "binding_energy_shift_eV": 0.23, "initial_state_part_eV": 0.08, "screening_part_eV": 0.15, "counted_from": "the Fermi level", "reference_counted_from": "the Fermi level"}, "ground_state": {"method": "r²SCAN", "program": "our DFT code", "energy_above_hull_meV_per_atom": 0, "magnetic_order": "none"}, "run_times": {"this_property": ["VASP, r²SCAN ground state with its core levels, 2 runs: 12 s (1 atom, 23×23×23 k-mesh) and 22 s (3 atoms, 16×16×16 k-mesh) on 16 vCPUs.", "VASP, r²SCAN ΔSCF core-level binding energy from a ground state and a core-hole run, 2 runs (4×4×4 k-mesh): 77 s (27 atoms) and 5.1 min (24 atoms) on 16 vCPUs (AMD EPYC).", "Together these used 1.9 vCPU-hours.", "Its runs, timed or not, include those on its reference."]}}